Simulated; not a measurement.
{"material": "amorphous Hf₅₄Nb₂₄Zr₂₂ oxide", "family": "optical oxide films and glasses", "design": {"base": "Hf", "second": "Zr", "second_percent": 22, "third": "Nb", "third_percent": 24, "fourth": null, "fourth_percent": 0}, "nominal_atomic_percent": {"Hf": 17.31, "Nb": 7.69, "O": 67.95, "Zr": 7.05}, "method": "The learned potential PET-MAD-S 1.6 cooled 6 melts of about 102 atoms (starting temperature 3900 to 4400 K) at 85 to 270 K/ps, with its pressure corrected to DFT's, to 45% of their starting temperature, and then to 300 K in a few ps. r²SCAN+rVV10 then relaxed each glass's atoms and volume at 0 K. Springs kept the hot anions from pairing. So fast a quench leaves more disorder than a real glass has, and the composition may really crystallise or unmix. VASP then calculated the cells in r²SCAN+rVV10 at one k-point, without spin. A learned potential proposes how the ions follow a strain or a field, and directions in which it slides are pinned. That can leave one cell's modulus a fifth too high. The moduli are Voigt's averages, an upper bound. Neighbours are counted within 1.32 times the cation's usual distance to its three nearest anions, and their means are over the cations. The mean bond length averages each kind of bond's median. The formation energy is from the elements' crystals and molecules, with no correction. The electrons' responses are plain r²SCAN's. The spectrum is of independent electrons on a finer mesh, with the empty bands raised by HSE06's shift. Tauc's line is fitted where α is 30,000 to 200,000 per cm, and no gap is given where it ends well below the cells' lowest transitions. The index is at 633 nm, from ε∞ in a finite field, with that spectrum's dispersion.", "check_against_measurements": {"summary": "Against measurements on dense films and bulk glasses of oxides and oxynitrides, this method's mean error, and its root-mean-square error in a change, were: density 1% low and 5% (45 cases); Young's modulus 18% low and 21% (29 cases); index 1% high and 3% (34 cases); dielectric constant κ 3% low and 37% (76 cases); Tauc gap 13% low and 23% (31 cases, and 1 with no value). Over amorphous materials of all sorts, they were 1% high and 2% for 50 bond lengths, and 1% high and 13% for 53 coordination numbers. No formation energy or thermal conductivity was compared.", "properties": {"density": {"bar": "met", "least_change_taken_as_resolved": "12%"}, "Young's modulus": {"bar": "missed, with an error in a change of 21% (23% among films), against a bar of 11% and 64% for predicting no change", "least_change_taken_as_resolved": "26%"}, "refractive index": {"bar": "missed, with an error in a change of 4.1% among films, against a bar of 3.5% and 19% for predicting no change", "least_change_taken_as_resolved": "7%"}, "dielectric constant κ": {"bar": "missed, with an error in a change of 37% (45% among films), against a bar of 15% and 90% for predicting no change", "least_change_taken_as_resolved": "57%"}, "Tauc gap": {"bar": "missed, with an error in a change of 23%, against a bar of 9% and 39% for predicting no change", "least_change_taken_as_resolved": "26%"}, "mean bond length": {"bar": "missed, with an error in a change of 2.7% among films, against a bar of 2% and 22% for predicting no change", "least_change_taken_as_resolved": "4%"}, "mean coordination number": {"bar": "missed, with an error in a change of 13% (15% among films), against a bar of 10% and 69% for predicting no change", "least_change_taken_as_resolved": "17%"}}}, "density_g_per_cm3": {"mean": 7.303, "standard_error": 0.152, "cells": 6}, "youngs_modulus_gpa": {"mean": 123.039, "standard_error": 6.526, "cells": 6}, "refractive_index": {"mean": 2.165, "standard_error": 0.031, "cells": 4}, "static_dielectric_constant": {"mean": 20.612, "standard_error": 1.383, "cells": 4}, "tauc_gap_ev": {"mean": 4.236, "standard_error": 0.112, "cells": 4}, "mean_coordination": {"mean": 6.354, "standard_error": 0.095, "cells": 6}, "mean_bond_length_angstrom": {"mean": 2.086, "standard_error": 0.005, "cells": 6}, "formation_energy_ev_per_atom": {"mean": -3.467, "standard_error": 0.008, "cells": 6}, "neighbours": {"Hf": {"O": {"number": 6.467, "median_distance_angstrom": 2.106}}, "Nb": {"O": {"number": 5.875, "median_distance_angstrom": 1.982}}, "O": {"Hf": {"number": 1.64, "median_distance_angstrom": 2.106}, "Nb": {"number": 0.681, "median_distance_angstrom": 1.982}, "Zr": {"number": 0.671, "median_distance_angstrom": 2.141}}, "Zr": {"O": {"number": 6.619, "median_distance_angstrom": 2.141}}}, "spectrum": {"note": "Near and below the gap it includes the defect states that so fast a quench leaves.", "photon_energy_ev": [3.2, 3.7, 4.2, 4.7, 5.2, 5.7, 6.2, 6.7, 7.2], "epsilon_2": [0.0, 0.0, 0.019, 0.309, 0.944, 2.045, 3.047, 3.851, 4.617]}, "notes_on_the_results": {"remarks": ["1 of the 6 melts showed Bragg peaks at first, and ended amorphous only when cooled again, faster.", "HSE06's highest filled and lowest empty levels at Γ, which may be a defect's, lie 4.32, 4.18, 4.08, 4.74 eV apart in the cells. It puts the six levels on each side of the gap 1.10 eV further apart, on average, than r²SCAN does.", "Tauc's line is fitted to the cells' mean r²SCAN spectrum of independent electrons, raised by that much, where α is 30,000 to 200,000 cm⁻¹. α first reaches 10,000 cm⁻¹ at 4.50 eV and 100,000 cm⁻¹ at 5.25 eV.", "The cells' own indices are 2.204, 2.215, 2.162, 2.076, and those cells' mean density is 7.302 g/cm³."]}, "run_times": ["melt and quench on the learned potential PET-MAD-S 1.6 (with VASP's single points, to correct its pressure), 6 runs (100 to 103 atoms): 4,907 to 10,257 s each on 4 vCPUs (AMD EPYC).", "r²SCAN+rVV10 relaxation in VASP, 6 runs (100 to 103 atoms): 386 to 966 s each on 16 vCPUs (AMD EPYC, Intel Xeon).", "r²SCAN response to a field in VASP, 4 runs (100 to 103 atoms): 1,249 to 2,523 s each on 16 vCPUs (AMD EPYC, Intel Xeon).", "r²SCAN+rVV10 force constants in VASP, 4 runs (100 to 103 atoms): 523 to 955 s each on 16 vCPUs (AMD EPYC, Intel Xeon).", "r²SCAN+rVV10 elastic constants in VASP, 6 runs (100 to 103 atoms): 761 to 2,018 s each on 16 vCPUs (AMD EPYC, Intel Xeon).", "HSE06 levels in VASP, 4 runs (100 to 103 atoms): 199 to 533 s each on 16 vCPUs (AMD EPYC, Intel Xeon).", "r²SCAN optical spectrum in VASP, 4 runs (100 to 103 atoms): 643 to 1,225 s each on 16 vCPUs (AMD EPYC)."]}